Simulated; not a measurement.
{"formula": "MnBr2", "space_group": "P-3m1", "property": "relaxed structure and ground state", "method": {"name": "revPBE", "program": "dft", "in_general": "The crystal is relaxed with density functional theory in a plane-wave PAW code, using revPBE, a GGA functional, with spin. DFT starts from a learned potential's guess (PET-MAD or PET-OMat) where that lies near the starting structure, and from the starting structure too where the guess goes far. A few collinear magnetic orders are tried wherever a moment survives, and the relaxation keeps the starting symmetry unless such an order lowers it. All this is at 0 K, for perfectly ordered crystals, without zero-point energy, spin–orbit coupling, a Hubbard U or long-range dispersion forces."}, "caution": "Some of these results are doubtful; see the notes after them.", "structure": {"cell": {"a": 3.939, "c": 8.634}, "sites": [["Mn", "1a", 0, 0, 0], ["Br", "2d", "1/3", "2/3", 0.1752]], "relaxed_in": "revPBE", "starting_structure": "a calculated one from the Materials Project", "before_relaxation": {"space_group": "P-3m1", "cell": {"a": 3.871, "c": 6.483}, "sites": [["Mn", "1a", 0, 0, 0], ["Br", "2d", "1/3", "2/3", 0.2321]]}}, "values": {"volume_Å3_per_atom": 38.68, "density_g_per_cm3": 3.07, "formation_energy_eV_per_atom": -0.851, "band_gap_eV": 2.24, "least_direct_gap_eV": 2.25, "magnetic_order": "antiferromagnetic", "net_spin_moment_μB_per_formula_unit": 0.0, "largest_atomic_spin_moment_μB": 4.45}, "notes_on_the_results": {"notes": ["Relaxed MnBr₂: space group P-3m1, 3 atoms in the primitive cell, 38.68 Å³ per atom, 3.07 g/cm³", "Neighbours: Mn has 6 Br at 2.73 Å [MnBr₆ octahedron]. Br has 3 Mn at 2.73 Å. The shortest Mn–Mn distance is 3.94 Å.", "The strongest bonds, judged by their lengths, form layers, and the shortest contact between those is Br–Br at 6.05 Å.", "DFT ends in this structure both from the starting structure and from a learned potential's guess.", "Formation energy: −0.851 eV per atom, from α-Mn (space group I-43m, taken as ferrimagnetic, unlike the real metal) and solid Br₂ (space group Cmce).", "Magnetism: antiferromagnetic, with no net moment. Spins are opposed in 2/3 of the Mn–Mn pairs at 3.94 Å. The moments within atomic spheres, whose radii are about 0.4 of each atom's shortest bond and so grow with it, are Mn ±4.45 μB.", "This is the lowest state found from nine collinear starts. On the structure relaxed from parallel spins, rougher runs with fewer k-points give the states these energies in meV per Mn, by the share of Mn–Mn pairs that are opposed: this order (2/3 at 3.95 Å, 1/3 at 6.84 Å and all at 8.64 Å), −9.7; 2/3 at 3.95 Å, 2/3 at 6.84 Å and none at 8.64 Å, −8.4; 2/3 at 3.95 Å, 2/3 at 6.84 Å and all at 8.64 Å, −8.4; none at 3.95 Å, none at 6.84 Å and all at 8.64 Å, 0.0; parallel, 0. With each relaxed and with the full k-points, this state lies 10.1 meV per Mn below parallel spins.", "By our own fit to the orders' energies, the Mn–Mn pairs at 3.95 Å favour opposed spins, yet this order has 1/3 of them parallel. So a non-collinear order, which this search leaves out, may be lower.", "This order strains the crystal by up to 0.2% and shifts atoms by up to 0.02 Å, which is averaged out in the structure above.", "Band gap (revPBE): 2.24 eV, indirect. The least direct gap is 2.25 eV. That is in the zone of the magnetic cell, which is 4 times as large as the crystal's primitive cell and folds its bands."], "on_the_method": {"caveats": ["By our own fit to the orders' energies, the Mn–Mn pairs at 3.95 Å favour opposed spins, yet this order has 1/3 of them parallel. So a non-collinear order, which this search leaves out, may be lower.", "Its layers, chains or molecules are all but unbound in this functional, so its volume probably depends on where the relaxation stopped."]}}, "run_times": {"this_calculation": ["revPBE single point, 13 runs (spin-polarised): from 3 s (3 atoms, 144 k-points) to 7 s (12 atoms, 48 k-points, light settings) on 4 vCPUs, summing to 53 s.", "revPBE relaxation, 6 runs (3 atoms, spin-polarised): from 4 s (75 k-points, 2 steps) to 12 s (144 k-points, 12 steps) on 4 vCPUs, summing to 47 s.", "revPBE relaxation, 2 runs (spin-polarised): 19 s (12 atoms, 144 k-points, 5 steps) and 42 s (6 atoms, 288 k-points, 6 steps) on 16 vCPUs (Intel Xeon).", "revPBE single point with band energies, 3 runs (12 atoms, 144 k-points, spin-polarised): from 13 s (bands at 27 k-points) to 61 s (bands at 65 k-points) on 16 vCPUs (Intel Xeon), summing to 2.0 min.", "Together these used 55 vCPU-minutes."]}}